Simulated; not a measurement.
{"formula": "NiCu3", "space_group": "I4/mmm", "property": "plasma frequency and Fermi velocity", "method": {"name": "r²SCAN", "program": "The DFT code and BoltzTraP2 26.3.1", "known_error": "In our tests on 28 metals, its plasma frequencies missed the measured ones by 13% in the median and were mostly too high, most of all in the magnets Fe and FeSn, at 1.7 and 2.6 times the measured."}, "notes": ["BoltzTraP2 interpolated the bands from 212 irreducible k-points. The sums over the Fermi surface are at 300 K, without spin–orbit coupling. The plasma frequency is Drude's, unscreened. All electrons are taken to have one mean free path λ, which isn't calculated. Correlations that make electrons heavier are left out."], "values": {"plasma_frequency_eV": 4.91, "rms_fermi_velocity_1e5_m_per_s": 5.56, "resistivity_times_mean_free_path_1e-16_ohm_m2": 12.7, "lowest_plasma_frequency_eV": 4.64, "highest_plasma_frequency_eV": 5.04, "resistivity_times_mean_free_path_along_best_axis_1e-16_ohm_m2": 12.0, "resistivity_times_mean_free_path_along_worst_axis_1e-16_ohm_m2": 14.3}, "structure": {"cell": {"a": 3.573, "c": 13.938}, "sites": [["Ni", "4e", 0, 0, 0.1252], ["Cu", "4c", 0, 0.5, 0], ["Cu", "4d", 0, 0.5, 0.25], ["Cu", "4e", 0, 0, 0.3749]], "relaxed_in": "r²SCAN", "starting_structure": "a calculated one from the Alexandria database"}, "ground_state": {"method": "r²SCAN", "program": "dft", "energy_above_hull_meV_per_atom": 24, "magnetic_order": "none"}, "notes_on_the_results": {"notes": ["The plasma frequency is 5.04 eV in the ab plane and 4.64 along c, with a root mean square of 4.91.", "The resistivity times λ is 12.0 × 10⁻¹⁶ Ω m² in the ab plane and 14.3 along c, with a harmonic mean of 12.7."]}, "run_times": {"this_property": ["r²SCAN single point with band energies, 2 runs (8 atoms, 512 k-points): 15 s (bands at 87 k-points) and 22 s (bands at 212 k-points) on 4 vCPUs (AMD EPYC).", "r²SCAN single point with band energies (8 atoms, 512 k-points, bands at 320 k-points): 9 s on 16 vCPUs (AMD EPYC).", "BoltzTraP2, band interpolation and Boltzmann transport, 2 runs (8 atoms, 8 bands): 15 s (212 irreducible k-points) and 17 s (87 irreducible k-points) on 4 vCPUs (Intel Xeon).", "Together these used 7.0 vCPU-minutes."]}}